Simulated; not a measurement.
{"material": "amorphous SiO₂/largely crystalline HfO₂ with an oxide layer of 75% P and 25% Nd", "family": "dipole layers between amorphous silica and largely crystalline hafnia", "design": {"dopant": "P", "codopant": "Nd", "share": 25}, "added_cations_1e14_per_cm2": {"Nd": 1.81, "P": 5.44}, "method": "Learned potentials made this structure. NEP89 quenched the two films, and PET-MAD relaxed them, and then, with every mass set to 25 u, melted the middle of the stack at 5000 K, held it at 3200 K for 4.5 ps, cooled it to 1400 K in 9 ps and then to 100 K, and relaxed it. r²SCAN in our DFT code at 500 eV (PAW, Γ point, dipole correction) then relaxed it for up to 12 steps, towards 0.12 eV/Å. Atoms tagged 0 stayed where the potentials put them, and those tagged 2 moved as one body. The undoped stacks' and crystalline oxides' values were calculated beforehand in our DFT code, with the same PAW files. A threshold shift is the vacuum step of a blank, which is the same stack with a layer of HfO₂, less this stack's. The learned potential is poor for open 4f shells, so it melted La in place of Nd, and only the DFT relaxation tells the two apart. There Nd is trivalent, with its 4f electrons held in the core, so their levels are left out of the gap. In trials with P alone, no chain of bonds joined the silica to the hafnia in 3 of 16 cells. The shift of such a cell is that of two separate faces with the oxide between them, and not of a bonded gate stack.", "check_against_measurements": "This method missed its check: for six elements, differences between mean shifts were 0.32 V off, where 0.25 was allowed and predicting no change gives 0.44. That supports a large change's direction, and not its size. The other quantities are unchecked. No measured shift was compared for Nd. No measured shift was compared for P.", "limits": "There is no silicon channel, gate metal or fixed charge, and the layer was put at the interface by hand. The potentials have no explicit long-range electrostatics. PET-MAD's energies favour large dipoles more than r²SCAN's do, so it probably exaggerates differences between layers. The slab's free faces can set its gap. The melt's height is fixed by an assumed volume for each oxide, which the added thickness mostly repeats.", "note": "This is one small glass. Its step scatters from glass to glass by 0.6 to 1.2 V, depending on the layer, so only the mean of many is a prediction. A state's shares are as our DFT code divides it among the atoms, and another division would give other shares.", "caution": "Some of these results are doubtful; see the notes after them.", "zero_of_the_shifts": "The blank only adds HfO₂ to HfO₂, which should shift nothing, yet its vacuum step lies 0.26 ± 0.05 V from that of the stack with no layer, for an unknown cause. So the zero of these shifts is unsure by about that much, and those from the blank were mostly more negative than the measured ones.", "threshold_shift_of_all_cells_V": {"mean": -0.706, "standard_error": 0.099, "cells": 126, "mean_from_the_stack_with_no_layer": -0.432}, "r2SCAN": {"vacuum_step_hafnia_less_silica_eV": 0.114, "slab_gap_eV": 3.74, "highest_filled_state_shares": {"O": 0.95, "Si": 0.0, "Hf": 0.05, "P": 0.0, "Nd": 0.0}, "lowest_empty_state_shares": {"O": 0.62, "Si": 0.36, "Hf": 0.0, "P": 0.0, "Nd": 0.01}, "threshold_shift_V": -1.638, "largest_force_left_eV_per_angstrom": 0.121, "dopants": {"Nd": {"effective_coordination_number": 4.54, "oxygen_bond_angstrom": 2.317, "share_of_its_oxygens_on_Si": 0.3, "share_of_its_oxygens_on_Hf": 0.2}, "P": {"effective_coordination_number": 3.96, "oxygen_bond_angstrom": 1.537, "share_of_its_oxygens_on_Si": 0.12, "share_of_its_oxygens_on_Hf": 0.67}}, "Si_O_Si_bridges": 44, "oxygens_on_one_Si": 7, "O_O_bonds": 0}, "structure_from_the_learned_potentials": {"cell_angstrom": [10.5, 10.5, 30.0], "elements": "O Si Si O O O Si O O O O Si O Si Si O Si Si O O O Si Si O O O O O O O O O Si O O O Si Si O O O Si O O O O Si O Si O Si O O O O Si O O Si Si O O Si Si O O Si O Si O O O Hf O O Hf O O Hf O O O Hf Hf Hf O O Hf O O Hf O O Hf O O O Hf O O O O O O Hf Hf O O O O O O O O O O O Hf Hf O O O O O O Hf Hf O O Hf O O Hf Hf Hf O O O O Hf O Hf Hf Hf O O O O P O Nd O P O P P O O O O O O P O O Nd O P O O", "tags": "11011110011110101111101110110111100101000000001100000110011111001001000012212211222112212211122211111112211121121222122111212212221122222111122111111111111111111111111111", "positions_angstrom": [[1.386, 2.563, 9.742], [2.136, 8.438, 9.36], [0.545, 3.571, 8.791], [0.999, 2.954, 14.844], [10.406, 4.589, 9.882], [9.408, 1.7, 13.687], [6.431, 2.919, 10.93], [4.433, 6.752, 5.204], [5.133, 9.379, 5.7], [8.378, 9.275, 10.386], [4.848, 5.501, 9.428], [9.958, 5.92, 10.568], [1.536, 0.635, 11.734], [8.955, 9.348, 6.84], [4.523, 9.587, 11.267], [5.259, 4.156, 5.26], [0.408, 10.097, 11.25], [8.366, 9.181, 12.024], [2.929, 2.74, 11.953], [0.408, 3.079, 12.18], [10.482, 6.45, 11.895], [8.358, 6.497, 8.094], [4.252, 2.074, 12.55], [7.75, 2.297, 11.636], [5.387, 3.171, 12.123], [4.256, 7.725, 7.641], [8.9, 6.636, 9.627], [3.344, 9.254, 10.119], [6.817, 6.023, 8.018], [5.477, 1.999, 9.953], [10.011, 9.371, 12.43], [7.651, 10.455, 12.749], [6.014, 0.628, 9.299], [9.848, 2.943, 7.817], [9.446, 10.3, 8.055], [4.328, 0.515, 12.084], [4.066, 5.213, 5.638], [1.519, 2.254, 11.368], [5.896, 3.523, 7.67], [5.955, 1.586, 5.745], [10.474, 4.151, 5.527], [6.244, 3.152, 6.124], [1.408, 8.662, 7.878], [2.59, 8.597, 5.637], [10.284, 9.016, 5.915], [8.441, 7.936, 7.414], [10.389, 3.017, 13.735], [9.989, 0.67, 10.422], [6.064, 0.06, 6.358], [7.864, 3.404, 5.938], [1.165, 8.214, 6.344], [2.559, 4.74, 5.19], [1.379, 4.453, 7.694], [7.582, 0.998, 9.172], [4.86, 8.4, 12.288], [1.242, 4.994, 6.142], [0.971, 6.608, 6.173], [2.57, 6.838, 9.308], [7.954, 1.513, 13.053], [8.826, 0.058, 9.496], [5.79, 9.895, 10.294], [6.955, 4.161, 10.014], [9.262, 3.897, 6.602], [3.867, 6.323, 8.431], [2.085, 5.596, 14.152], [5.434, 0.229, 7.858], [4.122, 8.143, 6.043], [0.911, 8.82, 10.377], [6.134, 4.733, 8.732], [9.126, 5.378, 7.244], [7.634, 10.082, 6.201], [3.843, 5.244, 7.237], [4.172, 5.87, 18.302], [5.529, 7.624, 22.993], [5.527, 10.348, 22.8], [9.846, 8.55, 18.896], [9.028, 7.624, 22.992], [7.28, 5.138, 24.754], [6.71, 9.46, 16.627], [5.249, 4.141, 18.639], [9.031, 10.347, 22.8], [0.278, 2.697, 24.804], [9.028, 3.845, 24.381], [8.863, 5.288, 20.542], [7.033, 3.887, 17.625], [3.777, 5.138, 24.754], [9.026, 2.373, 22.992], [6.791, 7.28, 19.435], [3.777, 7.946, 24.806], [7.278, 2.696, 24.81], [8.825, 2.044, 20.217], [0.388, 1.434, 21.19], [0.71, 9.159, 20.154], [9.03, 9.094, 24.383], [0.279, 7.946, 24.806], [0.279, 10.389, 24.757], [7.806, 5.362, 18.779], [1.735, 3.34, 20.658], [5.68, 6.855, 17.718], [5.93, 8.825, 20.29], [7.121, 6.118, 21.249], [5.804, 0.508, 15.514], [6.691, 8.35, 15.056], [0.277, 5.139, 24.754], [2.029, 3.844, 24.381], [6.068, 7.32, 13.589], [3.748, 0.85, 21.238], [7.272, 1.044, 21.122], [7.278, 10.387, 24.757], [4.801, 9.386, 17.277], [3.234, 5.383, 16.437], [9.03, 5.098, 22.797], [3.674, 3.772, 20.968], [2.029, 10.347, 22.8], [5.529, 5.098, 22.798], [5.529, 2.373, 22.994], [8.043, 2.515, 18.464], [5.529, 3.845, 24.381], [7.278, 6.509, 23.281], [4.96, 6.213, 20.155], [7.5, 3.62, 20.813], [8.814, 7.362, 20.093], [2.029, 2.373, 22.992], [7.796, 8.579, 18.084], [3.778, 2.697, 24.807], [3.778, 1.258, 23.282], [5.568, 4.437, 20.793], [7.279, 7.946, 24.808], [2.027, 5.098, 22.798], [2.029, 9.094, 24.382], [10.104, 3.653, 20.319], [5.726, 2.971, 16.156], [0.277, 6.508, 23.28], [5.529, 9.095, 24.383], [0.277, 1.258, 23.281], [2.028, 7.625, 22.99], [3.778, 10.388, 24.758], [1.995, 1.956, 19.337], [0.589, 6.022, 20.71], [1.9, 0.165, 20.503], [1.729, 4.664, 18.93], [7.277, 1.259, 23.283], [3.778, 6.509, 23.28], [5.561, 0.14, 20.645], [7.197, 5.591, 13.945], [9.294, 6.461, 15.069], [3.16, 9.965, 19.022], [10.319, 9.55, 17.081], [4.098, 0.065, 17.967], [4.392, 2.109, 14.201], [0.565, 7.367, 14.05], [0.312, 6.77, 18.326], [8.454, 5.232, 14.735], [8.114, 4.456, 15.997], [9.595, 0.4, 17.344], [1.295, 6.148, 19.324], [3.377, 0.987, 17.0], [4.48, 6.39, 14.485], [9.346, 0.305, 18.92], [2.455, 7.614, 15.438], [9.354, 4.318, 13.819], [8.252, 0.372, 16.588], [5.706, 1.928, 15.073], [2.614, 6.904, 19.282], [6.901, 2.186, 14.095], [1.941, 2.779, 16.907], [10.441, 1.61, 17.039], [3.084, 6.244, 15.126], [7.741, 7.818, 12.487], [5.254, 0.814, 18.725]]}, "structure_after_r2SCAN": {"cell_angstrom": [10.5, 10.5, 30.0], "elements": "O Si Si O O O Si O O O O Si O Si Si O Si Si O O O Si Si O O O O O O O O O Si O O O Si Si O O O Si O O O O Si O Si O Si O O O O Si O O Si Si O O Si Si O O Si O Si O O O Hf O O Hf O O Hf O O O Hf Hf Hf O O Hf O O Hf O O Hf O O O Hf O O O O O O Hf Hf O O O O O O O O O O O Hf Hf O O O O O O Hf Hf O O Hf O O Hf Hf Hf O O O O Hf O Hf Hf Hf O O O O P O Nd O P O P P O O O O O O P O O Nd O P O O", "tags": "11011110011110101111101110110111100101000000001100000110011111001001000012212211222112212211122211111112211121121222122111212212221122222111122111111111111111111111111111", "positions_angstrom": [[1.24, 2.449, 9.722], [2.066, 8.416, 9.361], [0.545, 3.571, 8.791], [0.477, 2.984, 14.767], [10.512, 4.651, 9.885], [9.084, 1.463, 13.624], [6.236, 2.912, 10.936], [4.433, 6.752, 5.204], [5.133, 9.379, 5.7], [8.241, 9.16, 10.246], [4.846, 5.503, 9.42], [9.842, 5.851, 10.638], [1.347, 0.517, 11.789], [8.955, 9.348, 6.84], [4.358, 9.636, 11.159], [5.259, 4.156, 5.26], [0.252, 9.941, 11.289], [8.128, 8.977, 11.877], [2.623, 2.728, 11.933], [0.047, 2.895, 12.083], [10.09, 6.359, 12.043], [8.358, 6.497, 8.094], [3.981, 2.086, 12.466], [7.453, 2.144, 11.65], [5.11, 3.195, 12.047], [4.256, 7.725, 7.641], [8.868, 6.581, 9.622], [3.218, 9.371, 9.976], [6.817, 6.023, 8.018], [5.362, 2.022, 9.868], [9.768, 9.17, 12.374], [7.393, 10.221, 12.605], [5.96, 0.647, 9.301], [9.848, 2.943, 7.817], [9.446, 10.3, 8.055], [4.141, 0.563, 11.931], [4.066, 5.213, 5.638], [1.254, 2.131, 11.358], [5.896, 3.523, 7.67], [5.955, 1.586, 5.745], [10.474, 4.151, 5.527], [6.244, 3.152, 6.124], [1.408, 8.662, 7.878], [2.59, 8.597, 5.637], [10.284, 9.016, 5.915], [8.441, 7.936, 7.414], [9.939, 2.867, 13.608], [9.855, 0.542, 10.475], [6.064, 0.06, 6.358], [7.864, 3.404, 5.938], [1.165, 8.214, 6.344], [2.559, 4.74, 5.19], [1.379, 4.453, 7.694], [7.533, 0.986, 9.16], [4.581, 8.389, 12.11], [1.242, 4.994, 6.142], [0.971, 6.608, 6.173], [2.574, 6.841, 9.305], [7.626, 1.258, 13.008], [8.739, -0.004, 9.471], [5.694, 9.913, 10.274], [6.88, 4.131, 10.05], [9.262, 3.897, 6.602], [3.867, 6.323, 8.431], [1.497, 5.62, 13.835], [5.434, 0.229, 7.858], [4.122, 8.143, 6.043], [0.828, 8.697, 10.401], [6.134, 4.733, 8.732], [9.126, 5.378, 7.244], [7.634, 10.082, 6.201], [3.843, 5.244, 7.237], [3.673, 5.755, 17.8], [4.646, 7.262, 22.738], [4.645, 9.985, 22.545], [9.172, 8.236, 18.686], [8.146, 7.261, 22.737], [6.398, 4.775, 24.5], [5.908, 8.99, 16.488], [4.644, 4.003, 18.241], [8.148, 9.985, 22.545], [-0.605, 2.335, 24.55], [8.146, 3.482, 24.126], [8.073, 4.926, 20.291], [6.504, 3.554, 17.409], [2.895, 4.776, 24.5], [8.144, 2.011, 22.737], [6.158, 7.07, 19.224], [2.895, 7.584, 24.552], [6.395, 2.334, 24.555], [8.11, 1.661, 20.05], [-0.667, 0.856, 20.953], [0.076, 8.766, 19.899], [8.147, 8.732, 24.128], [-0.604, 7.584, 24.551], [-0.603, 10.026, 24.502], [7.132, 5.133, 18.507], [0.978, 3.443, 20.397], [5.149, 6.907, 17.341], [5.198, 8.573, 20.036], [6.326, 5.816, 20.983], [5.13, 0.024, 15.181], [6.231, 8.014, 14.863], [-0.605, 4.776, 24.5], [1.146, 3.482, 24.126], [5.678, 7.123, 13.305], [2.892, 0.535, 20.981], [6.445, 0.748, 20.852], [6.396, 10.024, 24.502], [3.956, 9.178, 17.037], [2.848, 5.222, 15.975], [8.148, 4.735, 22.542], [2.917, 3.696, 20.615], [1.147, 9.984, 22.545], [4.646, 4.736, 22.544], [4.646, 2.011, 22.739], [7.639, 2.264, 18.221], [4.646, 3.482, 24.127], [6.395, 6.147, 23.026], [4.288, 6.044, 19.716], [6.673, 3.325, 20.45], [8.2, 6.996, 19.917], [1.146, 2.01, 22.737], [7.146, 8.375, 17.988], [2.896, 2.335, 24.553], [2.896, 0.895, 23.028], [4.827, 4.273, 20.431], [6.396, 7.584, 24.554], [1.145, 4.736, 22.543], [1.146, 8.732, 24.127], [9.337, 3.326, 20.321], [5.346, 2.367, 16.153], [-0.605, 6.146, 23.026], [4.647, 8.732, 24.128], [-0.606, 0.896, 23.027], [1.145, 7.262, 22.735], [2.896, 10.026, 24.503], [1.055, 1.829, 19.275], [0.116, 5.58, 20.218], [1.035, -0.048, 20.264], [0.942, 4.325, 18.371], [6.395, 0.896, 23.028], [2.895, 6.147, 23.026], [4.735, -0.143, 20.418], [6.693, 5.353, 13.679], [8.768, 6.132, 14.933], [2.219, 9.86, 18.654], [9.546, 9.094, 16.737], [3.289, -0.112, 17.696], [4.033, 2.001, 14.095], [-0.022, 7.336, 14.177], [-0.428, 6.493, 17.906], [7.909, 4.956, 14.513], [7.486, 4.154, 15.74], [8.85, -0.033, 17.018], [0.635, 5.825, 18.762], [2.702, 0.877, 16.703], [3.944, 6.309, 14.01], [8.746, -0.051, 18.611], [2.039, 7.508, 15.236], [8.768, 4.036, 13.576], [7.459, -0.045, 16.375], [5.249, 1.487, 14.95], [1.953, 6.56, 18.635], [6.492, 1.774, 14.034], [1.058, 2.406, 16.847], [9.717, 1.118, 16.582], [2.599, 6.156, 14.746], [7.434, 7.63, 12.278], [4.435, 0.567, 18.527]]}, "notes_on_the_results": {"known_limit": "Where our DFT code holds a lanthanide's 4f shell in the core, it uses pslibrary's PAW files with an added f projector. That projector was set by agreement with VASP, so a repeat in VASP isn't wholly independent. "}, "run_times": ["melt and quench of 2 cells with the learned potential PET-MAD, 64 runs (170 atoms): 2,519 to 5,143 s each on 4 vCPUs (AMD EPYC, Intel Xeon).", "r²SCAN relaxation in our DFT code, 127 runs (170 atoms): 147 to 1,183 s each on 16 vCPUs (AMD EPYC, Intel Xeon).", "HSE06 single point in our DFT code, 4 runs (170 atoms): 701 to 963 s each on 16 vCPUs (Intel Xeon).", "r²SCAN relaxation in our DFT code (170 atoms): 905 s on 16 vCPUs (Intel Xeon)."]}